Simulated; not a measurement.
{"formula": "CsLiPaS3", "space_group": "Cmcm", "property": "relaxed structure and formation energy", "method": {"name": "r²SCAN+rVV10", "program": "dft", "known_error": "On compounds of Pa to Cm in our tests, with or without rVV10, it missed over 50 measured formation enthalpies by 0.07 to 0.08 eV per atom and 147 volumes by 2.2% on average. Its competing phases and elements may have used any of our builds. Put on one zero, their energies agreed within 0.13 meV per atom in nine of ten, but about one magnetic run in fifty ended in another state."}, "notes": ["A learned potential took the relaxation's first steps, and DFT finished it. No distortion of lower symmetry was looked for, except any that an order of spins or orbitals brings, so the crystal may be unstable against one.", "The values with spin–orbit coupling rest on a further run, with no atom moved and the spins started along c. All the others leave it out. With Pa to Cm we haven't tested the coupling's effect on the formation energy against measurement, and it can differ much between functionals and between programs.", "The hull is built from a list of measured and predicted phases of these elements, in the same method. Most of those were relaxed by a learned potential and then loosely by DFT, which in a few left the potential's cell as it was.", "In our tests the cohesive energies of Th to Cm missed by up to 1 eV per atom.", "A label such as S1 counts that element's sites, in the structure's order.", "The formation energy is relative to bcc Cs, bcc Li, tetragonal Pa and orthorhombic S₈.", "Our list of phases has no other structure of this formula, so none was compared.", "Few compounds of Pa have been made, so a missing competing phase is likelier than usual.", "A partly filled 5f shell has several states in r²SCAN, and a calculation can end in one that is up to 0.1 eV per atom above the lowest, with another gap and another ranking of the magnetic orders.", "The moments on protactinium are the spins alone, without the orbital moment, which opposes the spin and is usually as large or larger. The real moments on protactinium, and their order, may be quite different, or they may vanish.", "Protactinium has no stable isotope, so this crystal is radioactive.", "Its gap is called direct or indirect in the zone of the magnetic cell, which is twice as large as the crystal's primitive cell and folds its bands. r²SCAN puts the filled 5f levels of protactinium too high and the empty ones too low, so the real gap may be much wider than r²SCAN's.", "With spin–orbit coupling a gap in r²SCAN+rVV10 is usually too narrow, so it needn't be nearer the real one than the gap without.", "r²SCAN+rVV10 can choose the wrong magnetic order, or give one to a crystal that really has none."], "caution": "Some of these results are doubtful; see the notes after them.", "values": {"formation_energy_eV_per_atom": -1.804, "energy_above_hull_meV_per_atom": 0, "cohesive_energy_eV_per_atom": 4.89, "band_gap_eV": 0.82, "gap_is_direct": false, "least_direct_gap_eV": 0.84, "density_g_per_cm3": 4.73, "volume_Å3_per_atom": 27.31, "magnetic_order": "antiferromagnetic", "kind_of_order_is_decided_in_this_method": false, "net_moment_μB_per_formula_unit": 0.0, "formation_energy_with_spin_orbit_eV_per_atom": -1.802, "band_gap_with_spin_orbit_eV": 0.67, "dimensions_of_bonding": 3, "is_polar": false, "nearest_neighbours_Å": {"Li–S": 2.41, "Pa–S": 2.75, "Cs–S": 3.53}, "neighbours": {"Cs": "8 S (2 at 3.53, 4 at 3.67 and 2 at 3.68 Å)", "Li": "4 S (2 at 2.41 and 2 at 2.43 Å) [LiS₄ tetrahedron, angles 104 to 124°]", "Pa": "6 S at 2.75 Å [PaS₆ octahedron, angles 82 to 98°]", "S1": "2 Li at 2.43 Å (117° apart), 2 Pa at 2.75 Å and 2 Cs at 3.53 Å", "S2": "1 Li at 2.41 Å, 2 Pa at 2.75 Å and 3 Cs (2 at 3.67 and 1 at 3.68 Å)"}, "shortest_distances_of_other_pairs_Å": {"Li–Pa": 3.43, "Cs–Li": 3.88}, "lowest_mixture_of_other_formulas": [{"formula": "Cs2Li2PaS4", "space_group": "C2/m", "share_of_atoms": 0.5, "formation_energy_eV_per_atom": -1.723, "structure_is_from": "Alexandria"}, {"formula": "CsLiPa2S5", "space_group": "I4/mcm", "share_of_atoms": 0.5, "formation_energy_eV_per_atom": -1.846, "structure_is_from": "Alexandria"}], "energy_above_that_mixture_meV_per_atom": -19}, "structure": {"cell": {"a": 4.138, "b": 14.839, "c": 10.675}, "sites": [["Cs", "4c", 0, 0.2618, 0.25], ["Li", "4c", 0, 0.5406, 0.25], ["Pa", "4a", 0, 0, 0], ["S", "4c", 0, 0.9548, 0.25], ["S", "8f", 0, 0.3836, 0.5504]], "relaxed_in": "r²SCAN+rVV10", "before_relaxation": {"source": "a calculated one from the Open Quantum Materials Database", "space_group": "Cmcm", "cell": {"a": 4.119, "b": 15.068, "c": 10.633}, "sites": [["Cs", "4c", 0, 0.2625, 0.25], ["Li", "4c", 0, 0.5397, 0.25], ["Pa", "4a", 0, 0, 0], ["S", "4c", 0, 0.9543, 0.25], ["S", "8f", 0, 0.3856, 0.5499]]}}, "notes_on_the_results": {"notes": ["Through its 4 S, Li shares edges with 4 Pa, and corners with 2 Li (Li–S–Li 117°). Through its 6 S, Pa shares edges with 4 Li and 2 Pa, and corners with 2 Pa (Pa–S–Pa 152°). That count leaves out Cs.", "The relaxed crystal is itself among the listed phases, one from OQMD.", "The magnetic order is undecided, since the states that were compared may fill their orbitals differently."]}, "run_times": {"relaxation_and_ground_state": ["The learned potential PET-MAD, first guess at the structure, which DFT may not use (12 atoms): 11 s on 4 vCPUs (Intel Xeon).", "r²SCAN+rVV10 single point, 2 runs (12 atoms): 16 s (120 k-points, light settings) and 33 s (48 k-points, spin-polarised) on 4 vCPUs (Intel Xeon).", "r²SCAN+rVV10 single point, 15 runs (spin-polarised): from 7 s (12 atoms, 144 k-points, light settings) to 66 s (24 atoms, 90 k-points, light settings) on 16 vCPUs, summing to 6.3 min.", "r²SCAN+rVV10 relaxation, 2 runs (spin-polarised, 5 steps): 15 s (12 atoms, 120 k-points) and 19 s (24 atoms, 36 k-points) on 16 vCPUs (AMD EPYC).", "r²SCAN+rVV10 single point (12 atoms, 108 k-points, spin-polarised, light settings): 41 s on 16 vCPUs (Intel Xeon).", "r²SCAN+rVV10 single point with band energies, 4 runs (24 atoms, spin-polarised): from 13 s (20 k-points, bands at 16 k-points) to 34 s (60 k-points, bands at 99 k-points) on 16 vCPUs (AMD EPYC), summing to 96 s.", "r²SCAN+rVV10+SOC single point with band energies, 2 runs (24 atoms, 20 k-points): 42 s (bands at 16 k-points) and 86 s (with a search for the band edges over many further k-points) on 16 vCPUs.", "Together these used 3.1 vCPU-hours."]}}